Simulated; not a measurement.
{"formula": "Mn2HfSe4", "space_group": "P4_122", "property": "band gap", "method": {"name": "HSE06, without phonons or spin–orbit coupling, but for the values that name the coupling", "program": "dft", "known_error": "In our tests on eight chalcogenides of divalent manganese, HSE06 missed the measured gap by 0.3 eV on average, and was about 1 eV too narrow in the one oxide."}, "notes": ["The least direct gap is taken within one spin.", "HSE06 can hold up moments and open a false gap in a compound that is really a metal, as many with one d electron or a mixed valence are.", "That is with the moments along c, and is only an estimate, since a magnet's band edges may be other states in the two methods.", "The remaining notes are on the crystal's structure and ground state.", "r²SCAN can choose the wrong magnetic order, or give one to a crystal that really has none."], "structure": {"cell": {"a": 7.827, "c": 10.983}, "sites": [["Mn", "4a", 0, 0.2482, 0], ["Mn", "4c", 0.249, 0.249, 0.375], ["Hf", "4b", 0.5, 0.2378, 0], ["Se", "8d", 0.014, 0.2507, 0.7546], ["Se", "8d", 0.255, 0.4861, 0.9931]], "relaxed_in": "r²SCAN", "starting_structure": "a calculated one from the Alexandria database"}, "values": {"band_gap_eV": 1.11, "gap_type": "between opposite spins", "valence_top_at": "Γ", "conduction_bottom_at": "Γ", "least_direct_gap_eV": 1.26, "least_direct_gap_at": "Γ", "band_gap_with_spin_orbit_eV": 1.11}, "ground_state": {"method": "r²SCAN", "program": "dft", "energy_above_hull_meV_per_atom": 42, "band_gap_eV": 0.45, "band_gap_with_spin_orbit_eV": 0.45, "magnetic_order": "ferrimagnetic"}, "notes_on_the_results": {"notes": ["The valence top is in the spin of the positive moments, and the conduction bottom in the other.", "Spin–orbit coupling doesn't change the gap in r²SCAN on this structure, and so is taken not to change HSE06's."]}, "run_times": {"this_property": ["HSE06 single point with band energies (28 atoms, 8 k-points, bands at 3 k-points, spin-polarised): 2.9 min on 32 vCPUs (AMD EPYC)."]}}